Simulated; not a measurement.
{"formula": "VW2Se2S4", "space_group": "P3m1", "property": "infrared spectrum", "method": {"name": "r²SCAN+U+rVV10 (U = 1 eV on V and 3 eV on W), from the harmonic vibrations at Γ and the Born charges, with those charges from Berry phases, and with the electronic permittivity in HSE06", "program": "dft", "known_error": "In our tests of r²SCAN on 200 measured infrared and Raman lines of 41 crystals, half of the frequencies were within 1.6% and nine in ten within 7%, soft ones worst, but no intensity was compared with a measurement; none of those tests was on a magnet or was in r²SCAN+U+rVV10."}, "notes": ["By symmetry, the optical modes are 8A1 + 8E, seen in both Raman and infrared spectra.", "Only a few kinds of bond are examined in naming a mode's motion, so it may also stretch others.", "The lines are at their harmonic, transverse frequencies. Stability away from Γ wasn't calculated. Intensities are areas, averaged over directions and for a mole of the formula as it's written. A relative one has the largest as 100. Brackets give the direction of the field that is absorbed. Only the main shares of the kinetic energy are given.", "The values leave out spin–orbit coupling.", "The remaining notes are on the crystal's structure and ground state.", "r²SCAN+rVV10 can choose the wrong magnetic order, or give one to a crystal that really has none."], "caution": "Some of these results are doubtful; see the notes after them.", "values": {"infrared_active_lines": 16, "strongest_line_cm-1": 343, "its_intensity_km_per_mol": 17.1, "total_intensity_km_per_mol": 31.1, "highest_polar_longitudinal_frequency_cm-1": 434, "lines": [{"frequency_cm-1": 3, "symmetry": "E (⊥ c)", "relative_intensity": 0, "raman_active": true, "kinetic_energy": "Se 41%, W 34%"}, {"frequency_cm-1": 21, "symmetry": "E (⊥ c)", "relative_intensity": 0, "raman_active": true, "kinetic_energy": "W 62%, S 21%"}, {"frequency_cm-1": 35, "symmetry": "A1 (∥ c)", "relative_intensity": 0, "raman_active": true, "kinetic_energy": "W 48%, Se 27%, S 16%"}, {"frequency_cm-1": 38, "symmetry": "A1 (∥ c)", "relative_intensity": 0, "raman_active": true, "kinetic_energy": "W 50%, Se 26%, S 17%"}, {"frequency_cm-1": 134, "symmetry": "E (⊥ c)", "relative_intensity": 0, "raman_active": true, "kinetic_energy": "Se 100%"}, {"frequency_cm-1": 229, "symmetry": "A1 (∥ c)", "relative_intensity": 0, "raman_active": true, "kinetic_energy": "Se 100%", "motion": "stretches V–Se"}, {"frequency_cm-1": 279, "symmetry": "E (⊥ c)", "relative_intensity": 59, "raman_active": true, "kinetic_energy": "V 76%, Se 24%", "motion": "stretches V–Se"}, {"frequency_cm-1": 287, "symmetry": "E (⊥ c)", "relative_intensity": 0, "raman_active": true, "kinetic_energy": "S 100%", "motion": "stretches W–S"}, {"frequency_cm-1": 289, "symmetry": "E (⊥ c)", "relative_intensity": 0, "raman_active": true, "kinetic_energy": "S 100%", "motion": "stretches W–S"}, {"frequency_cm-1": 343, "symmetry": "E (⊥ c)", "relative_intensity": 100, "raman_active": true, "kinetic_energy": "S 74%, W 26%", "motion": "stretches W–S"}, {"frequency_cm-1": 343, "symmetry": "E (⊥ c)", "relative_intensity": 1, "raman_active": true, "kinetic_energy": "S 74%, W 26%", "motion": "stretches W–S"}, {"frequency_cm-1": 381, "symmetry": "A1 (∥ c)", "relative_intensity": 5, "raman_active": true, "kinetic_energy": "V 75%, Se 25%", "motion": "stretches V–Se"}, {"frequency_cm-1": 419, "symmetry": "A1 (∥ c)", "relative_intensity": 0, "raman_active": true, "kinetic_energy": "S 100%", "motion": "stretches W–S"}, {"frequency_cm-1": 422, "symmetry": "A1 (∥ c)", "relative_intensity": 0, "raman_active": true, "kinetic_energy": "S 100%", "motion": "stretches W–S"}, {"frequency_cm-1": 432, "symmetry": "A1 (∥ c)", "relative_intensity": 16, "raman_active": true, "kinetic_energy": "S 75%, W 25%", "motion": "stretches W–S"}, {"frequency_cm-1": 434, "symmetry": "A1 (∥ c)", "relative_intensity": 0, "raman_active": true, "kinetic_energy": "S 75%, W 25%", "motion": "stretches W–S"}]}, "structure": {"cell": {"a": 3.212, "c": 19.498}, "sites": [["V", "1a", 0, 0, 0], ["W", "1a", 0, 0, 0.3546], ["W", "1b", "1/3", "2/3", 0.6732], ["Se", "1b", "1/3", "2/3", 0.0828], ["Se", "1b", "1/3", "2/3", 0.9172], ["S", "1a", 0, 0, 0.5938], ["S", "1a", 0, 0, 0.7527], ["S", "1b", "1/3", "2/3", 0.2752], ["S", "1b", "1/3", "2/3", 0.434]], "relaxed_in": "r²SCAN+rVV10", "starting_structure": "a calculated one from the Alexandria database"}, "ground_state": {"method": "r²SCAN+rVV10", "program": "dft", "energy_above_hull_meV_per_atom": 25, "magnetic_order": "ferromagnetic", "kind_of_order_is_decided_in_this_method": false}, "notes_on_the_results": {"notes": ["In r²SCAN+rVV10 the gap is under 0.3 eV, so the crystal was relaxed again in r²SCAN+U+rVV10, with a U of 1 eV on V and 3 eV on W. These results are for that crystal, and the structure that is given is the one from which it began. The new cell is 0.4% larger, and its gap on the k-mesh is 0.51 eV. In our tests HSE06's electronic permittivity was 5% below the measured one in MnO, and 7 to 25% below PBEsol+U's in four oxides.", "The Born charges, as means over directions and each element's atoms, are 0.36 for V, −0.40 for W, −0.18 for Se and 0.20 for S.", "The lowest vibration at Γ, at 3 cm⁻¹, is too near zero to tell whether the crystal would distort.", "In this method a strain lowers the structure's energy, so it is mechanically unstable, and these values are for it undistorted.", "The remaining notes are on the crystal's structure and ground state.", "The magnetic order is undecided, since the lowest states are too close to rank with confidence.", "The V ions lie on a symmetry axis and, by a rough count from the net moment, may have their d level partly filled, and no run started from a Jahn–Teller distortion that alternates from ion to ion. So r²SCAN+rVV10 could have missed a gap that needs such a distortion, or an order of the orbitals or charges.", "Calculated moments can open a gap as narrow as this crystal's in one that is really a metal, as r²SCAN's do in TaSe₂, though a real gap may also be wider."]}, "run_times": {"this_property": ["r²SCAN+U+rVV10 single point, 2 runs (9 atoms, spin-polarised): 14 s (98 k-points) and 28 s (288 k-points) on 4 vCPUs (AMD EPYC).", "r²SCAN+U+rVV10 relaxation, 2 runs (9 atoms, spin-polarised): 13 s (288 k-points, 2 steps) and 16 s (144 k-points, 7 steps) on 16 vCPUs (AMD EPYC).", "r²SCAN+U+rVV10 single point with band energies, 2 runs (9 atoms, 288 k-points, spin-polarised): 14 s (bands at 53 k-points) and 28 s (bands at 122 k-points) on 16 vCPUs (AMD EPYC).", "r²SCAN+U+rVV10 finite-difference Γ-point phonons with their ground state (9 atoms, 200 k-points, spin-polarised): 3.2 min on 16 vCPUs (AMD EPYC).", "r²SCAN+U+rVV10 single point with Berry-phase polarisation (9 atoms, 288 k-points, spin-polarised): 28 s on 4 vCPUs (AMD EPYC).", "r²SCAN+U+rVV10 single point with Berry-phase polarisation, 18 runs (9 atoms, 288 k-points, spin-polarised): 19 to 29 s each on 16 vCPUs (AMD EPYC), summing to 6.8 min.", "HSE06 single point (9 atoms, 98 k-points, spin-polarised): 56 s on 16 vCPUs (AMD EPYC).", "HSE06 DFPT permittivity and Born charges with their ground state (9 atoms, 98 k-points, 128-point k-mesh for the field's response in a reduced basis, 288-point k-mesh for the sum of the electric susceptibility, 16-point k-mesh for the exact exchange in that response, spin-polarised): 39 min on 32 vCPUs (Intel Xeon).", "Together these used 24 vCPU-hours."]}}